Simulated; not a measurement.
{"formula": "SrPtZnSi2", "space_group": "I-4m2", "property": "plasma frequency and Fermi velocity", "method": {"name": "r²SCAN", "program": "The DFT code and BoltzTraP2 26.3.1", "known_error": "In our tests on 28 metals, its plasma frequencies missed the measured ones by 13% in the median and were mostly too high, most of all in the magnets Fe and FeSn, at 1.7 and 2.6 times the measured."}, "notes": ["BoltzTraP2 interpolated the bands from 210 irreducible k-points. The sums over the Fermi surface are at 300 K, without spin–orbit coupling. The plasma frequency is Drude's, unscreened. All electrons are taken to have one mean free path λ, which isn't calculated. Correlations that make electrons heavier are left out."], "values": {"plasma_frequency_eV": 5.0, "rms_fermi_velocity_1e5_m_per_s": 7.71, "resistivity_times_mean_free_path_1e-16_ohm_m2": 15.7, "lowest_plasma_frequency_eV": 4.99, "highest_plasma_frequency_eV": 5.01, "resistivity_times_mean_free_path_along_best_axis_1e-16_ohm_m2": 15.4, "resistivity_times_mean_free_path_along_worst_axis_1e-16_ohm_m2": 15.9}, "structure": {"cell": {"a": 4.221, "c": 10.284}, "sites": [["Sr", "2a", 0, 0, 0], ["Pt", "2c", 0, 0.5, 0.25], ["Zn", "2d", 0, 0.5, 0.75], ["Si", "4e", 0, 0, 0.3808]], "relaxed_in": "r²SCAN", "starting_structure": "a calculated one from the Alexandria database"}, "ground_state": {"method": "r²SCAN", "program": "dft", "energy_above_hull_meV_per_atom": 35, "magnetic_order": "none"}, "notes_on_the_results": {"notes": ["The plasma frequency is 5.01 eV in the ab plane and 4.99 along c, with a root mean square of 5.00. On their own k-mesh, these sums have 0.29 states per eV and atom at the Fermi level.", "The resistivity times λ is 15.9 × 10⁻¹⁶ Ω m² in the ab plane and 15.4 along c, with a harmonic mean of 15.7."]}, "run_times": {"this_property": ["r²SCAN single point with band energies, 3 runs (5 atoms, 512 k-points): from 14 s (bands at 89 k-points) to 25 s (bands at 210 k-points) on 4 vCPUs (AMD EPYC), summing to 61 s.", "BoltzTraP2, band interpolation and Boltzmann transport, 2 runs (5 atoms, 3 bands): 6 s (210 irreducible k-points) and 7 s (89 irreducible k-points) on 4 vCPUs (AMD EPYC).", "Together these used 4.9 vCPU-minutes."]}}